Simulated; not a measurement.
{"material": "amorphous SiO₂/largely crystalline HfO₂ with an oxide layer of 50% Dy and 50% Lu", "family": "dipole layers between amorphous silica and largely crystalline hafnia", "design": {"dopant": "Lu", "codopant": "Dy", "share": 50}, "added_cations_1e14_per_cm2": {"Dy": 3.63, "Lu": 3.63}, "method": "Learned potentials made this structure. NEP89 quenched the two films, and PET-MAD relaxed them, and then, with every mass set to 25 u, melted the middle of the stack at 5000 K, held it at 3200 K for 4.5 ps, cooled it to 1400 K in 9 ps and then to 100 K, and relaxed it. r²SCAN in our DFT code at 500 eV (PAW, Γ point, dipole correction) then relaxed it for up to 12 steps, towards 0.12 eV/Å. Atoms tagged 0 stayed where the potentials put them, and those tagged 2 moved as one body. The undoped stacks' and crystalline oxides' values were calculated beforehand in our DFT code, with the same PAW files. A threshold shift is the vacuum step of a blank, which is the same stack with a layer of HfO₂, less this stack's. The learned potential is poor for open 4f shells, so it melted Y in place of Dy, and only the DFT relaxation tells the two apart. There Dy is trivalent, with its 4f electrons held in the core, so their levels are left out of the gap.", "check_against_measurements": "This method missed its check: for six elements, differences between mean shifts were 0.32 V off, where 0.25 was allowed and predicting no change gives 0.44. That supports a large change's direction, and not its size. The other quantities are unchecked. Measured with Dy alone, in other stacks: about −0.25 V from a 1 nm cap, of which an unknown share reached the interface (Van Elshocht et al., Journal of Vacuum Science and Technology B 27, 209, 2009). No measured shift was compared for Lu.", "limits": "There is no silicon channel, gate metal or fixed charge, and the layer was put at the interface by hand. The potentials have no explicit long-range electrostatics. PET-MAD's energies favour large dipoles more than r²SCAN's do, so it probably exaggerates differences between layers. The slab's free faces can set its gap. The melt's height is fixed by an assumed volume for each oxide, which the added thickness mostly repeats.", "note": "This is one small glass. Its step scatters from glass to glass by 0.6 to 1.2 V, depending on the layer, so only the mean of many is a prediction. A state's shares are as our DFT code divides it among the atoms, and another division would give other shares.", "caution": "Some of these results are doubtful; see the notes after them.", "zero_of_the_shifts": "The blank only adds HfO₂ to HfO₂, which should shift nothing, yet its vacuum step lies 0.26 ± 0.05 V from that of the stack with no layer, for an unknown cause. So the zero of these shifts is unsure by about that much, and those from the blank were mostly more negative than the measured ones.", "threshold_shift_of_all_cells_V": {"mean": -0.386, "standard_error": 0.072, "cells": 128, "mean_from_the_stack_with_no_layer": -0.121}, "r2SCAN": {"vacuum_step_hafnia_less_silica_eV": -2.037, "slab_gap_eV": 3.765, "highest_filled_state_shares": {"Si": 0.0, "O": 0.9, "Hf": 0.01, "Dy": 0.04, "Lu": 0.04}, "lowest_empty_state_shares": {"Si": 0.0, "O": 0.39, "Hf": 0.61, "Dy": 0.0, "Lu": 0.0}, "threshold_shift_V": 0.494, "largest_force_left_eV_per_angstrom": 0.11, "dopants": {"Dy": {"effective_coordination_number": 5.51, "oxygen_bond_angstrom": 2.271, "share_of_its_oxygens_on_Si": 0.33, "share_of_its_oxygens_on_Hf": 0.56}, "Lu": {"effective_coordination_number": 4.98, "oxygen_bond_angstrom": 2.199, "share_of_its_oxygens_on_Si": 0.45, "share_of_its_oxygens_on_Hf": 0.5}}, "Si_O_Si_bridges": 44, "oxygens_on_one_Si": 9, "O_O_bonds": 0}, "structure_from_the_learned_potentials": {"cell_angstrom": [10.5, 10.5, 29.0], "elements": "Si O Si Si Si O O O O Si O O Si O O O O O Si O O Si O O Si Si O Si O Si O O O O Si O O Si O Si O O O Si Si O Si Si Si O Si O O O Si O O O O O O O O Si O O O O O Si O O Hf O Hf O O O O O O Hf O O O Hf Hf O Hf O O Hf Hf Hf O O Hf O Hf O O Hf Hf Hf O Hf O O O Hf O O Hf Hf Hf O O O O O O Hf O O Hf O O O O O O O O O O Hf O O Hf Hf O O O O O Dy O O Dy Dy O O Dy O O O Lu O Lu Lu O O Lu O", "tags": "00001001110001000001110011011001110110111000011011000011100110111100100022121212221221212222211121112112212222112212212112211122222111111211111111111111111111111111", "positions_angstrom": [[8.664, 9.329, 6.374], [10.185, 8.838, 6.313], [7.684, 6.596, 6.227], [7.259, 2.282, 8.653], [8.088, 8.081, 11.894], [2.057, 10.131, 6.295], [5.978, 1.662, 7.859], [2.319, 5.944, 11.422], [4.521, 7.465, 12.1], [2.744, 2.345, 9.263], [9.453, 3.037, 5.38], [3.985, 9.291, 7.77], [4.941, 5.082, 6.4], [10.206, 9.829, 10.346], [10.035, 4.465, 7.629], [1.264, 8.725, 8.358], [8.048, 9.364, 7.894], [1.68, 3.224, 8.426], [7.469, 8.053, 8.693], [1.596, 7.014, 14.315], [3.538, 7.343, 9.608], [1.081, 8.464, 14.826], [6.226, 5.941, 5.884], [8.746, 0.332, 5.763], [5.183, 4.361, 9.336], [3.796, 6.518, 10.981], [8.416, 2.32, 7.537], [0.364, 9.655, 12.066], [4.101, 3.181, 9.487], [5.539, 1.998, 6.313], [4.389, 0.881, 6.043], [10.406, 5.9, 12.284], [0.233, 7.187, 9.998], [7.887, 1.728, 10.037], [3.386, 0.126, 7.084], [2.217, 1.932, 10.729], [0.452, 4.703, 10.073], [2.026, 5.938, 6.247], [9.426, 8.812, 12.44], [5.142, 9.031, 11.963], [6.669, 3.771, 9.168], [6.88, 1.986, 5.39], [7.811, 8.13, 5.625], [4.512, 8.522, 9.071], [0.859, 4.606, 8.543], [0.485, 3.284, 12.355], [1.493, 2.032, 12.188], [1.22, 8.806, 6.737], [0.746, 6.021, 10.934], [4.894, 5.323, 10.672], [9.922, 4.499, 6.0], [8.8, 5.603, 5.605], [1.813, 5.718, 7.848], [5.887, 7.891, 8.552], [9.057, 5.35, 13.067], [2.538, 2.126, 13.402], [7.986, 6.609, 12.749], [4.932, 5.23, 8.004], [3.539, 5.602, 5.782], [1.666, 8.892, 11.238], [10.178, 8.722, 15.57], [0.9, 5.006, 5.484], [4.872, 9.426, 10.39], [0.752, 8.728, 9.862], [7.942, 7.912, 10.26], [8.224, 4.047, 12.582], [4.967, 3.49, 6.089], [1.839, 7.519, 5.994], [0.346, 0.841, 12.156], [8.409, 1.913, 5.966], [7.998, 6.759, 7.841], [3.024, 1.074, 8.328], [5.956, 5.211, 22.094], [7.068, 3.461, 21.804], [4.422, 10.312, 19.504], [9.789, 10.459, 21.606], [0.452, 1.657, 19.821], [7.399, 1.712, 23.618], [8.578, 4.319, 18.112], [4.59, 1.709, 23.57], [9.788, 3.454, 21.602], [3.292, 10.458, 23.193], [0.479, 8.758, 19.874], [1.82, 10.458, 21.801], [7.07, 10.463, 21.804], [1.845, 8.706, 18.061], [0.704, 1.708, 22.083], [5.895, 3.346, 17.892], [0.706, 8.708, 22.086], [2.148, 8.71, 23.616], [2.147, 1.711, 23.609], [8.544, 3.459, 23.191], [0.706, 5.207, 22.084], [9.577, 3.383, 19.504], [8.352, 1.705, 19.298], [3.214, 8.61, 19.588], [5.957, 8.713, 22.092], [5.757, 5.242, 19.918], [9.733, 7.098, 19.454], [0.197, 5.238, 19.94], [4.54, 10.461, 21.61], [4.401, 6.901, 19.453], [1.801, 5.209, 18.175], [8.543, 10.461, 23.193], [7.401, 5.21, 23.62], [1.524, 1.698, 17.923], [9.842, 1.71, 23.562], [4.59, 5.21, 23.568], [1.818, 6.958, 21.802], [5.954, 1.712, 22.093], [0.644, 6.963, 18.037], [1.924, 4.964, 16.186], [3.293, 6.958, 23.194], [3.29, 3.458, 23.193], [7.189, 2.429, 14.662], [9.787, 6.958, 21.602], [4.59, 8.708, 23.566], [3.224, 5.197, 19.638], [2.147, 5.208, 23.614], [5.882, 1.352, 15.762], [2.893, 0.206, 18.246], [8.546, 6.959, 23.194], [7.4, 8.715, 23.619], [5.379, 1.664, 19.892], [4.599, 3.562, 19.446], [3.106, 6.866, 17.761], [4.539, 6.959, 21.609], [9.842, 5.207, 23.559], [4.539, 3.459, 21.61], [1.819, 3.46, 21.797], [9.842, 8.704, 23.562], [8.271, 10.157, 17.642], [8.45, 8.791, 19.886], [5.728, 8.695, 20.023], [2.266, 8.743, 16.015], [7.075, 8.625, 18.416], [0.485, 3.544, 18.064], [7.068, 6.962, 21.809], [9.547, 10.456, 19.406], [6.81, 1.508, 17.707], [3.667, 5.236, 13.861], [5.754, 10.273, 18.02], [3.004, 3.028, 18.326], [8.277, 6.999, 18.069], [6.729, 8.854, 12.318], [5.765, 5.177, 13.669], [9.821, 5.055, 14.476], [8.342, 1.989, 16.434], [6.773, 5.383, 17.228], [9.718, 3.748, 16.23], [0.375, 10.34, 17.841], [8.565, 1.346, 13.76], [1.58, 4.843, 13.789], [1.089, 9.544, 13.602], [4.564, 10.1, 12.981], [7.437, 4.287, 15.339], [9.666, 0.224, 15.875], [5.612, 2.861, 13.51], [3.394, 6.619, 15.591], [9.008, 2.165, 11.807], [5.692, 7.215, 17.963], [0.613, 1.841, 16.13], [4.322, 1.297, 14.081], [5.487, 6.143, 15.534]]}, "structure_after_r2SCAN": {"cell_angstrom": [10.5, 10.5, 29.0], "elements": "Si O Si Si Si O O O O Si O O Si O O O O O Si O O Si O O Si Si O Si O Si O O O O Si O O Si O Si O O O Si Si O Si Si Si O Si O O O Si O O O O O O O O Si O O O O O Si O O Hf O Hf O O O O O O Hf O O O Hf Hf O Hf O O Hf Hf Hf O O Hf O Hf O O Hf Hf Hf O Hf O O O Hf O O Hf Hf Hf O O O O O O Hf O O Hf O O O O O O O O O O Hf O O Hf Hf O O O O O Dy O O Dy Dy O O Dy O O O Lu O Lu Lu O O Lu O", "tags": "00001001110001000001110011011001110110111000011011000011100110111100100022121212221221212222211121112112212222112212212112211122222111111211111111111111111111111111", "positions_angstrom": [[8.664, 9.329, 6.374], [10.185, 8.838, 6.313], [7.684, 6.596, 6.227], [7.259, 2.282, 8.653], [7.924, 8.138, 11.874], [2.057, 10.131, 6.295], [5.978, 1.662, 7.859], [2.185, 5.995, 11.329], [4.423, 7.432, 12.072], [2.74, 2.345, 9.252], [9.453, 3.037, 5.38], [3.985, 9.291, 7.77], [4.941, 5.082, 6.4], [10.034, 9.823, 10.241], [10.035, 4.465, 7.629], [1.264, 8.725, 8.358], [8.048, 9.364, 7.894], [1.68, 3.224, 8.426], [7.469, 8.053, 8.693], [1.416, 7.087, 14.085], [3.516, 7.342, 9.562], [0.871, 8.51, 14.636], [6.226, 5.941, 5.884], [8.746, 0.332, 5.763], [5.169, 4.353, 9.332], [3.687, 6.51, 10.93], [8.416, 2.32, 7.537], [0.163, 9.716, 11.942], [4.103, 3.163, 9.489], [5.539, 1.998, 6.313], [4.389, 0.881, 6.043], [10.215, 5.944, 12.167], [0.08, 7.192, 9.884], [7.808, 1.641, 10.006], [3.386, 0.126, 7.084], [2.165, 1.959, 10.714], [0.384, 4.708, 10.043], [2.026, 5.938, 6.247], [9.241, 8.904, 12.401], [4.995, 9.016, 11.951], [6.667, 3.767, 9.196], [6.88, 1.986, 5.39], [7.811, 8.13, 5.625], [4.512, 8.522, 9.071], [0.859, 4.606, 8.543], [0.262, 3.336, 12.206], [1.291, 2.103, 12.075], [1.22, 8.806, 6.737], [0.608, 6.062, 10.855], [4.815, 5.313, 10.678], [9.922, 4.499, 6.0], [8.8, 5.603, 5.605], [1.813, 5.718, 7.848], [5.887, 7.891, 8.552], [8.851, 5.409, 12.927], [2.236, 2.269, 13.357], [7.794, 6.668, 12.678], [4.932, 5.23, 8.004], [3.539, 5.602, 5.782], [1.476, 8.908, 11.197], [9.984, 8.686, 15.436], [0.9, 5.006, 5.484], [4.791, 9.438, 10.386], [0.609, 8.732, 9.8], [7.856, 7.919, 10.263], [8.016, 4.115, 12.42], [4.967, 3.49, 6.089], [1.839, 7.519, 5.994], [0.172, 0.903, 11.991], [8.409, 1.913, 5.966], [7.998, 6.759, 7.841], [3.024, 1.074, 8.328], [5.39, 5.238, 21.748], [6.501, 3.488, 21.457], [3.921, 10.337, 19.157], [9.223, 10.486, 21.26], [-0.061, 1.688, 19.499], [6.832, 1.739, 23.271], [8.116, 4.332, 17.786], [4.023, 1.736, 23.223], [9.222, 3.481, 21.255], [2.725, 10.485, 22.846], [-0.057, 8.777, 19.537], [1.253, 10.485, 21.454], [6.503, 10.49, 21.458], [1.35, 8.734, 17.732], [0.138, 1.735, 21.736], [5.431, 3.384, 17.564], [0.14, 8.736, 21.739], [1.581, 8.736, 23.269], [1.58, 1.738, 23.262], [7.977, 3.486, 22.844], [0.14, 5.234, 21.738], [9.106, 3.403, 19.172], [7.857, 1.718, 18.983], [2.698, 8.641, 19.256], [5.39, 8.74, 21.746], [5.258, 5.282, 19.578], [9.23, 7.108, 19.103], [-0.34, 5.257, 19.625], [3.974, 10.488, 21.263], [3.9, 6.932, 19.113], [1.358, 5.237, 17.835], [7.977, 10.488, 22.846], [6.834, 5.237, 23.273], [1.042, 1.722, 17.613], [9.275, 1.736, 23.216], [4.024, 5.237, 23.222], [1.252, 6.986, 21.455], [5.387, 1.739, 21.747], [0.168, 6.961, 17.724], [1.678, 4.96, 15.906], [2.726, 6.985, 22.847], [2.723, 3.486, 22.846], [6.838, 2.407, 14.395], [9.22, 6.984, 21.256], [4.024, 8.735, 23.219], [2.735, 5.208, 19.315], [1.58, 5.235, 23.268], [5.472, 1.402, 15.499], [2.402, 0.241, 17.933], [7.98, 6.986, 22.847], [6.834, 8.742, 23.273], [4.888, 1.688, 19.56], [4.118, 3.583, 19.099], [2.626, 6.889, 17.464], [3.972, 6.986, 21.263], [9.275, 5.234, 23.212], [3.972, 3.486, 21.264], [1.252, 3.487, 21.451], [9.276, 8.731, 23.215], [7.796, 10.14, 17.292], [7.92, 8.806, 19.538], [5.207, 8.707, 19.67], [2.053, 8.827, 15.79], [6.568, 8.642, 18.059], [0.029, 3.576, 17.743], [6.502, 6.989, 21.463], [9.03, 10.463, 19.054], [6.35, 1.538, 17.431], [3.46, 5.223, 13.689], [5.271, 10.31, 17.695], [2.542, 3.024, 18.005], [7.776, 7.012, 17.729], [6.579, 8.925, 12.314], [5.546, 5.189, 13.36], [9.571, 5.123, 14.345], [7.918, 1.966, 16.181], [6.348, 5.416, 16.915], [9.266, 3.712, 15.934], [-0.102, 10.387, 17.534], [8.328, 1.345, 13.611], [1.373, 4.837, 13.671], [0.836, 9.682, 13.508], [4.305, 10.029, 12.95], [7.058, 4.257, 15.043], [9.281, 0.202, 15.501], [5.326, 2.825, 13.186], [3.222, 6.705, 15.34], [8.854, 2.225, 11.711], [5.172, 7.231, 17.597], [0.174, 1.86, 15.812], [4.006, 1.322, 13.885], [5.321, 6.313, 15.156]]}, "notes_on_the_results": {"known_limit": "Where our DFT code holds a lanthanide's 4f shell in the core, it uses pslibrary's PAW files with an added f projector. That projector was set by agreement with VASP, so a repeat in VASP isn't wholly independent. "}, "run_times": ["melt and quench of 2 cells with the learned potential PET-MAD, 64 runs (164 atoms): 3,044 to 5,144 s each on 4 vCPUs (AMD EPYC).", "r²SCAN relaxation in our DFT code, 128 runs (164 atoms): 127 to 1,263 s each on 16 vCPUs (AMD EPYC, Intel Xeon).", "HSE06 single point in our DFT code, 4 runs (164 atoms): 567 to 900 s each on 16 vCPUs (AMD EPYC)."]}